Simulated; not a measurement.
{"material": "amorphous Al₈₈Ti₁₂ oxide", "family": "optical oxide films and glasses", "design": {"base": "Al", "second": "Ti", "second_percent": 12, "third": null, "third_percent": 0, "fourth": null, "fourth_percent": 0}, "nominal_atomic_percent": {"Al": 34.38, "O": 60.94, "Ti": 4.69}, "method": "One cell of this glass, which learned potentials quenched from the melt and DFT then relaxed. One cell's values scatter about the glass's. Springs kept the hot anions from pairing. So fast a quench leaves more disorder than a real glass has, and the composition may really crystallise or unmix. VASP then calculated the cells in r²SCAN+rVV10 at one k-point, without spin. A cell counts as relaxed if no force is over 0.15 eV/Å. A learned potential proposes how the ions follow a strain or a field, and directions in which it slides are pinned. That can leave one cell's modulus a fifth too high. The moduli are Voigt's averages, an upper bound. Neighbours are counted within 1.32 times the cation's usual distance to its three nearest anions, and their means are over the cations. The mean bond length averages each kind of bond's median. The formation energy is from the elements' crystals and molecules, whose runs had their own cutoff and k-meshes, with no correction. The electrons' responses are plain r²SCAN's. The spectrum is of independent electrons on a finer mesh, with the empty bands raised by HSE06's shift. Tauc's line is fitted where α is 30,000 to 200,000 per cm, and no gap is given where it ends well below the cells' lowest transitions. The index is at 633 nm, from ε∞ in a finite field, with that spectrum's dispersion.", "check_against_measurements": {"summary": "Against measurements on dense films and bulk glasses of oxides and oxynitrides, this method's mean error, and its root-mean-square error in a change, were: density 1% low and 5% (45 cases); Young's modulus 18% low and 21% (29 cases); index 1% high and 3% (34 cases); dielectric constant κ 3% low and 37% (76 cases); Tauc gap 13% low and 23% (31 cases, and 1 with no value). Over amorphous materials of all sorts, they were 1% high and 2% for 50 bond lengths, and 1% high and 13% for 53 coordination numbers. No formation energy or thermal conductivity was compared.", "properties": {"density": {"bar": "met", "least_change_taken_as_resolved": "12%"}, "Young's modulus": {"bar": "missed, with an error in a change of 21% (23% among films), against a bar of 11% and 64% for predicting no change", "least_change_taken_as_resolved": "26%"}, "refractive index": {"bar": "missed, with an error in a change of 4.1% among films, against a bar of 3.5% and 19% for predicting no change", "least_change_taken_as_resolved": "7%"}, "dielectric constant κ": {"bar": "missed, with an error in a change of 37% (45% among films), against a bar of 15% and 90% for predicting no change", "least_change_taken_as_resolved": "57%"}, "Tauc gap": {"bar": "missed, with an error in a change of 23%, against a bar of 9% and 39% for predicting no change", "least_change_taken_as_resolved": "26%"}, "mean bond length": {"bar": "missed, with an error in a change of 2.7% among films, against a bar of 2% and 22% for predicting no change", "least_change_taken_as_resolved": "4%"}, "mean coordination number": {"bar": "missed, with an error in a change of 13% (15% among films), against a bar of 10% and 69% for predicting no change", "least_change_taken_as_resolved": "17%"}}}, "atoms_in_the_cell": {"Al": 34, "O": 61, "Ti": 5}, "density_g_per_cm3": 3.326, "youngs_modulus_gpa": 173.549, "mean_coordination": 4.795, "mean_bond_length_angstrom": 1.831, "formation_energy_ev_per_atom": -3.226, "static_dielectric_constant": 10.181, "refractive_index": 1.785, "tauc_gap_ev": 3.928, "bulk_modulus_gpa": 132.886, "shear_modulus_gpa": 67.669, "electronic_dielectric_constant": 3.11, "hse06_gap_between_levels_at_gamma_ev": 4.452, "failures": [], "structure_from_the_learned_potential": {"cubic_cell_side_angstrom": 10.213, "positions_angstrom": {"Al": [[1.335, 7.331, 2.661], [6.253, 3.674, 5.632], [6.396, 2.796, 8.632], [8.986, 8.269, 7.711], [9.685, 0.697, 6.763], [3.404, 5.598, 0.057], [6.512, 5.578, 0.511], [2.907, 9.324, 3.78], [6.204, 2.123, 1.101], [1.636, 0.993, 9.941], [9.099, 2.195, 1.336], [8.431, 5.636, 8.67], [0.762, 10.155, 2.472], [0.622, 3.809, 0.148], [10.12, 4.603, 3.262], [3.208, 1.99, 2.446], [4.478, 1.074, 5.445], [0.977, 8.529, 5.685], [5.589, 0.033, 2.787], [7.902, 9.162, 5.119], [6.978, 4.21, 2.872], [4.59, 7.072, 2.552], [6.568, 7.123, 6.361], [2.506, 0.696, 7.303], [7.73, 6.796, 3.213], [9.21, 7.648, 0.514], [3.995, 4.826, 3.644], [7.808, 0.319, 9.363], [7.636, 1.669, 4.399], [5.359, 5.065, 7.742], [3.496, 2.947, 9.629], [8.068, 9.706, 1.954], [0.893, 5.852, 7.971], [5.904, 10.11, 7.534]], "O": [[2.862, 1.798, 0.767], [7.651, 7.136, 7.837], [4.956, 1.695, 2.396], [6.392, 3.966, 1.229], [0.23, 2.055, 0.037], [7.21, 10.044, 3.609], [5.998, 1.827, 5.14], [2.772, 8.517, 5.336], [9.428, 8.418, 5.993], [7.82, 2.001, 0.039], [1.082, 0.06, 6.303], [5.633, 4.166, 4.0], [5.187, 2.3, 9.823], [0.837, 8.796, 3.69], [8.966, 9.985, 8.075], [5.346, 8.597, 2.048], [2.475, 1.95, 8.553], [2.206, 0.676, 3.162], [4.381, 6.629, 4.251], [2.309, 4.165, 0.203], [6.338, 6.214, 2.305], [0.672, 7.372, 1.049], [9.414, 0.683, 2.296], [6.608, 9.036, 6.362], [8.088, 6.331, 0.141], [2.967, 8.017, 2.582], [6.436, 5.35, 6.292], [1.745, 9.818, 8.65], [3.578, 8.792, 10.054], [3.79, 5.587, 1.915], [5.165, 6.678, 10.194], [1.535, 6.951, 6.615], [2.283, 6.593, 9.23], [7.691, 2.497, 2.755], [9.987, 3.73, 1.741], [6.886, 4.625, 8.899], [3.355, 4.9, 5.449], [8.575, 9.307, 0.256], [10.122, 7.554, 8.855], [8.435, 5.183, 3.337], [9.31, 5.393, 7.067], [6.935, 1.261, 7.98], [4.27, 0.227, 7.018], [1.237, 9.798, 0.829], [6.579, 0.289, 1.255], [4.459, 10.073, 4.156], [1.357, 4.268, 6.912], [2.942, 1.913, 5.823], [7.338, 7.473, 4.735], [1.006, 5.894, 3.489], [9.724, 2.351, 7.289], [7.988, 3.263, 5.339], [8.685, 0.589, 5.329], [6.273, 9.369, 9.079], [2.928, 3.39, 3.481], [5.448, 3.325, 7.193], [8.592, 8.007, 2.306], [4.192, 4.599, 9.006], [0.355, 3.522, 4.634], [10.094, 4.936, 9.266], [4.739, 6.842, 7.107]], "Ti": [[2.13, 3.536, 5.435], [1.709, 8.338, 9.766], [3.379, 6.802, 5.881], [5.24, 8.552, 0.145], [9.581, 3.779, 6.279]]}}, "structure_relaxed_by_dft": {"cubic_cell_side_angstrom": 10.212, "positions_angstrom": {"Al": [[1.341, 7.326, 2.659], [6.252, 3.671, 5.631], [6.386, 2.8, 8.629], [8.983, 8.269, 7.708], [9.687, 0.698, 6.76], [3.406, 5.598, 0.061], [6.511, 5.575, 0.507], [2.907, 9.319, 3.774], [6.2, 2.121, 1.099], [1.634, 0.997, 9.933], [9.095, 2.198, 1.339], [8.429, 5.636, 8.67], [0.758, 10.155, 2.472], [0.623, 3.81, 0.152], [10.123, 4.602, 3.266], [3.206, 1.988, 2.447], [4.476, 1.074, 5.438], [0.98, 8.527, 5.686], [5.588, 0.028, 2.785], [7.901, 9.162, 5.114], [6.971, 4.218, 2.868], [4.592, 7.068, 2.546], [6.569, 7.121, 6.358], [2.508, 0.702, 7.296], [7.73, 6.792, 3.215], [9.21, 7.647, 0.514], [3.991, 4.827, 3.652], [7.808, 0.322, 9.361], [7.635, 1.668, 4.394], [5.35, 5.069, 7.734], [3.494, 2.948, 9.631], [8.066, 9.7, 1.949], [0.89, 5.861, 7.984], [5.902, 10.11, 7.531]], "O": [[2.858, 1.793, 0.766], [7.651, 7.132, 7.835], [4.953, 1.687, 2.393], [6.388, 3.962, 1.225], [0.228, 2.058, 0.037], [7.209, 10.046, 3.606], [5.999, 1.825, 5.142], [2.773, 8.516, 5.33], [9.427, 8.423, 5.992], [7.816, 1.997, 0.046], [1.084, 0.059, 6.309], [5.629, 4.161, 4.001], [5.182, 2.303, 9.824], [0.844, 8.792, 3.685], [8.965, 9.985, 8.071], [5.36, 8.586, 2.056], [2.476, 1.956, 8.545], [2.208, 0.67, 3.156], [4.38, 6.634, 4.252], [2.309, 4.166, 0.204], [6.342, 6.196, 2.312], [0.672, 7.371, 1.051], [9.41, 0.681, 2.287], [6.613, 9.036, 6.366], [8.086, 6.33, 0.142], [2.972, 8.013, 2.574], [6.434, 5.349, 6.287], [1.762, 9.818, 8.65], [3.577, 8.793, 10.08], [3.791, 5.58, 1.916], [5.163, 6.687, 0.0], [1.533, 6.959, 6.621], [2.283, 6.598, 9.237], [7.689, 2.501, 2.754], [9.99, 3.731, 1.746], [6.882, 4.626, 8.898], [3.351, 4.904, 5.447], [8.57, 9.3, 0.25], [10.117, 7.548, 8.852], [8.438, 5.18, 3.341], [9.306, 5.395, 7.068], [6.928, 1.263, 7.984], [4.268, 0.224, 7.012], [1.232, 9.8, 0.824], [6.573, 0.28, 1.246], [4.46, 10.067, 4.154], [1.362, 4.28, 6.915], [2.939, 1.909, 5.818], [7.336, 7.473, 4.734], [1.024, 5.886, 3.492], [9.74, 2.352, 7.286], [7.991, 3.259, 5.338], [8.683, 0.592, 5.33], [6.275, 9.363, 9.07], [2.925, 3.39, 3.483], [5.44, 3.327, 7.19], [8.587, 8.004, 2.304], [4.193, 4.602, 9.006], [0.357, 3.518, 4.633], [10.089, 4.937, 9.273], [4.738, 6.84, 7.109]], "Ti": [[2.125, 3.537, 5.437], [1.714, 8.349, 9.77], [3.376, 6.803, 5.88], [5.252, 8.563, 0.151], [9.571, 3.78, 6.279]]}}, "run_times": ["melt and quench on the learned potential PET-MAD-S 1.6, 4 runs (100 atoms): 3,130 to 3,321 s each on 4 vCPUs (Intel Xeon).", "r²SCAN+rVV10 relaxation in VASP, 6 runs (97 to 100 atoms): 308 to 1,126 s each on 16 vCPUs (AMD EPYC).", "r²SCAN response to a field in VASP, 4 runs (97 to 100 atoms): 614 to 1,057 s each on 16 vCPUs (AMD EPYC, Intel Xeon).", "r²SCAN+rVV10 force constants in VASP, 4 runs (97 to 100 atoms): 489 to 650 s each on 16 vCPUs (AMD EPYC, Intel Xeon).", "r²SCAN+rVV10 elastic constants in VASP, 6 runs (97 to 100 atoms): 659 to 1,119 s each on 16 vCPUs (AMD EPYC, Intel Xeon).", "HSE06 levels in VASP, 4 runs (97 to 100 atoms): 71 to 108 s each on 16 vCPUs (AMD EPYC, Intel Xeon).", "r²SCAN optical spectrum in VASP, 4 runs (97 to 100 atoms): 251 to 524 s each on 16 vCPUs (AMD EPYC, Intel Xeon).", "melt and quench on the learned potential PET-MAD-S 1.6 (with VASP's single points, to correct its pressure), 2 runs (97 atoms): 5,460 to 5,465 s each on 4 vCPUs (AMD EPYC)."]}